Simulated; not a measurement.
{"subject": "Diffusion of one Cu adatom on Co(0001) with W in a quarter of its top layer", "series": ["Adatoms on Co(0001) with W in a quarter of its top layer, in which the adatom changes", "Cu adatoms on Co(0001), with a solute in a quarter of its top layer, in which the solute changes"], "substrate": "The cell has Co₆₀W₄ and one adatom, in 10.06 × 10.06 Å at 60°, and is 22.0 Å high. It was cut from the hcp crystal (a = 2.516 Å in RPBE, and r²SCAN+rVV10's c/a of 1.626), with close-packed rows along x, and its lowest 32 atoms are held. The added element's arrangement is a chosen model, p(2×2), and wasn't compared with others, such as mixed, clustered or misfitted ones. In RPBE the slab's moments of over 0.3 μB are of both signs. The clean slab was relaxed in each semilocal method, also from one random shake, which found nothing lower by over 0.02 eV. No other reconstruction was tried, whatever the real face does.", "method": {"RPBE": "Plane-wave PAW in the DFT code, with a cutoff of 420 eV (the middle of a smooth one), 3 × 3 k-points centred on Γ, Gaussian smearing of 0.15 eV extrapolated to zero, and a dipole correction. Spin is collinear, with a free moment. Each site and saddle is converged to 0.03 eV/Å on DFT's own forces, and each saddle's DFT curvature along its path is negative or nearly zero, unless a doubt says otherwise. Forces had an SCF tolerance of 1e-6 eV an atom, which is looser than the default. Each energy had the default, and the program's search for lower electronic states. In a magnetic slab that search keeps the order of the slab's moments.", "r²SCAN+rVV10": "Converged in the same way at its own lattice constant (-2.1%), with a cutoff of 510 eV. Its points began at RPBE's, and it had no search of its own for other sites or paths.", "search": "The learned potential PET-OMat-S v1.0.0, corrected to this case's 19 RPBE points, proposed the structures. From 10 unlike places it found 3 sites and traced 2 paths between sites, and 5 exchanges with one surface atom, of which DFT followed the lowest if it came within about 0.6 eV of the hops. Every energy here is DFT's, but which sites a saddle joins, and the stability of each point in other directions, rest on that corrected potential. An exchange that DFT didn't follow can still end far below the adatom's lowest site.", "left_out": "The energies have no zero-point or thermal part, and no spin–orbit coupling. The cell is neutral, and the surface has no defects but those named."}, "known_errors": ["No measurement on a strained, capped, alloyed or partly covered metal was compared. Against 87 measured barriers on flat faces, mostly of metals, r²SCAN+rVV10's median error is 26% (0.08 eV), more often too high than too low, which misses our mark of 20%. Between cases that share an adatom or a substrate and differ by over 0.1 eV, it has the right order in 169 of 186 pairs, with a mean error of 47% of the mean difference. The measurements have errors too, and those of different laboratories sometimes differ severalfold. On the 67 that all three have, the median errors are 25% in r²SCAN+rVV10, 26% in PBEsol and 19% in RPBE.", "Against 26 measured adsorption energies of metal atoms, nearly all on metals, r²SCAN+rVV10's median error is 26% (0.53 eV; always guessing the measured median gives 15%), and it binds too strongly in 21. That misses our mark of 10%.", "A harder search from other starts, begun on another potential, was made for 24 random cases of this sort. It changed none of 31 barriers by over 0.03 eV, and 2 more had a value in only one of the searches. Rearranged structures are only met by chance, and it met one over 0.1 eV below the usual search's lowest in 1 of those cases. In one its lowest site was 1.6 eV (20%) higher.", "In 15 random cases on flat metals, two more layers with a finer k-mesh and more vacuum changed barriers by a mean of 0.01 eV (2% of their mean size) and at most 0.03 eV, and adsorption energies by a mean of 0.04 eV (1% or less of their mean size) and at most 0.14 eV. In 1 case the larger cell gave no barrier. In one more the two cells' lowest sites were unlike structures, 2.8 eV apart.", "In 11 random cases on flat metals, a wider cell changed barriers by a mean of 0.01 eV (3% of their mean size) and at most 0.07 eV, and adsorption energies by a mean of 0.04 eV (1% of their mean size) and at most 0.11 eV. In one more the two cells' lowest sites were unlike structures, 1.1 eV apart."], "meanings": "An adsorption energy is from the clean slab and the free atom, and is negative where the atom binds. A barrier for hopping is the highest saddle on the lowest route that was found from the adatom's lowest site to a copy of it, less that site's energy. A structure counts as rearranged, and not as a site, if an atom of the slab has left its place, or if the adatom lies over 2 Å below where it would touch the slab from above (by covalent radii).", "energies_eV": {"barrier for hopping, in the easiest direction": {"RPBE": 0.177, "r²SCAN+rVV10": 0.275}, "adsorption energy": {"RPBE": -2.818, "r²SCAN+rVV10": -3.635}}, "rates_per_second": {"about": "At 25, 100, 250 and 400 °C, for crossing one copy of that saddle from the site that its barrier counts from, by transition-state theory with no tunnelling or recrossing. Every method takes RPBE's prefactors, which treat the adatom alone, on a held slab, as a quantum harmonic oscillator. The prefactors haven't been checked against measurements, and an error of 0.1 eV in a barrier changes a rate 49-fold at 25 °C and 5.6-fold at 400 °C.", "hopping, in the easiest direction": {"prefactor": "1.6e12, 1.6e12, 1.6e12, 1.6e12 (from vibrations of 2.1, 2.2 and 5.4 THz at the site, and 2.8 and 5.5 THz across the saddle)", "RPBE": "1.6e9, 6.4e9, 3.1e10, 7.4e10", "r²SCAN+rVV10": "3.5e7, 3.0e8, 3.5e9, 1.4e10"}}, "routes_in_RPBE": {"barrier for hopping, in the easiest direction": "Routes of this height span the whole plane. On the corrected potential one of them has 2 moves, of 2.6 and 2.6 Å, and advances by (2.5, 4.4) Å."}, "sites_and_saddles_in_RPBE": {"lowest site": {"place": "an hcp hollow (above an atom of the second layer)", "nearest_neighbours_A": "1 Co at 2.42, 2 Co at 2.43", "height_over_the_clean_slab's_outermost_atom_A": 1.92, "most_displaced_atom_of_the_slab": "Co, by 0.03 Å", "adatom's_Bader_charge_e": 0.05, "adatom's_Hirshfeld_moment_muB_along_the_top_layer's": 0.08, "change_in_the_work_function_eV": -0.48, "atoms_around_the_adatom_A": "Cu 0.00 0.00 0.00; Co 1.27 -0.74 -1.93; Co -0.01 1.48 -1.93; Co -1.29 -0.74 -1.93; W 2.50 1.45 -1.92; W -0.01 -2.90 -1.92; W -2.52 1.45 -1.92; Co -0.01 0.00 -3.92"}, "saddle of the hop": {"energy_over_the_lowest_site_eV": 0.177, "place": "0.2 Å from a bridge", "nearest_neighbours_A": "1 Co at 2.34, 1 W at 2.56", "height_over_the_clean_slab's_outermost_atom_A": 2.03, "most_displaced_atom_of_the_slab": "Co, by 0.07 Å", "adatom's_Bader_charge_e": 0.01, "adatom's_Hirshfeld_moment_muB_along_the_top_layer's": -0.01, "change_in_the_work_function_eV": -0.52, "adatom's_rough_share_of_the_motion_along_the_path": 0.98, "atoms_around_the_adatom_A": "Cu 0.00 0.00 0.00; Co -0.56 0.91 -2.08; W 0.74 -1.34 -2.05; Co 1.96 0.87 -1.97; Co -1.78 -1.29 -1.96; Co 0.73 3.05 -2.03; Co -3.07 0.87 -2.02; Co 3.24 -1.31 -2.03; Co -0.54 -3.49 -2.03; W -1.80 3.05 -2.05; Co -0.55 -0.58 -4.06"}, "other site 1": {"energy_over_the_lowest_site_eV": 0.014, "place": "an fcc hollow (above no atom of the second layer)", "nearest_neighbours_A": "3 Co at 2.44", "height_over_the_clean_slab's_outermost_atom_A": 1.94, "most_displaced_atom_of_the_slab": "Co, by 0.02 Å", "adatom's_Bader_charge_e": 0.05, "adatom's_Hirshfeld_moment_muB_along_the_top_layer's": 0.07, "change_in_the_work_function_eV": -0.47, "atoms_around_the_adatom_A": "Cu 0.00 0.00 0.00; Co 1.28 0.74 -1.94; Co 0.00 -1.48 -1.94; Co -1.28 0.74 -1.94; W 2.50 -1.45 -1.94; W 0.00 2.89 -1.94; W -2.50 -1.45 -1.94"}, "other site 2": {"energy_over_the_lowest_site_eV": 0.046, "place": "0.3 Å from a bridge", "nearest_neighbours_A": "2 Co at 2.39, 1 W at 2.71", "height_over_the_clean_slab's_outermost_atom_A": 1.97, "most_displaced_atom_of_the_slab": "Co, by 0.04 Å", "adatom's_Bader_charge_e": 0.02, "adatom's_Hirshfeld_moment_muB_along_the_top_layer's": 0.04, "change_in_the_work_function_eV": -0.5, "atoms_around_the_adatom_A": "Cu 0.00 0.00 0.00; Co 0.38 1.27 -1.99; Co -0.91 -0.97 -1.99; W 1.63 -0.94 -1.95; Co -2.13 1.23 -1.94; Co 2.89 1.24 -1.97; Co 0.37 -3.13 -1.97; Co 0.37 -0.22 -3.99; W -0.88 3.41 -1.99; W -3.40 -0.95 -1.99"}}, "clean_surface": {"work_function_eV": {"RPBE": 4.96, "r²SCAN+rVV10": 5.23}, "top_layer's_d_band_centre_from_the_Fermi_level_eV": {"RPBE": {"Co": -1.33, "W": -0.61}}, "largest_Hirshfeld_moment_of_an_atom_muB": {"RPBE": 1.8, "r²SCAN+rVV10": 1.89}}, "free_atom": {"moment_muB": {"RPBE": 1.0, "r²SCAN+rVV10": 1.0}}, "run_times": ["r²SCAN+rVV10 relaxation of a bulk metal in the DFT code (2 atoms): 14 s on 8 vCPUs (AMD EPYC).", "r²SCAN+rVV10 relaxation of a clean slab (64 atoms): 375 s on 16 vCPUs (AMD EPYC).", "RPBE relaxation of a bulk metal in the DFT code (2 atoms): 13 s on 8 vCPUs (AMD EPYC).", "RPBE relaxation of a clean slab, 2 runs (64 atoms): 39 to 196 s each on 16 vCPUs (AMD EPYC).", "search for sites and paths on the learned potential PET-OMat-S v1.0.0 (65 atoms): 167 s on 8 vCPUs (AMD EPYC).", "RPBE single points that steer the search in the DFT code, 5 runs (65 atoms): 52 to 146 s each on 16 vCPUs (AMD EPYC, Intel Xeon).", "search for sites and paths on the learned potential PET-OMat-S v1.0.0, corrected to the DFT points so far, 3 runs (65 atoms): 96 to 222 s each on 8 vCPUs (AMD EPYC).", "RPBE points that settle a minimum, and its search for lower states, in the DFT code, 3 runs (65 atoms): 223 to 437 s each on 16 vCPUs (AMD EPYC, Intel Xeon).", "RPBE points that settle a saddle, and its search for lower states, in the DFT code (65 atoms): 495 s on 16 vCPUs (Intel Xeon).", "RPBE single point of a clean slab, with the search for lower states, in the DFT code (64 atoms): 306 s on 16 vCPUs (AMD EPYC).", "RPBE states of a free atom in the DFT code (1 atoms): 11 s on 8 vCPUs (AMD EPYC).", "RPBE single points for the adatom's vibrations in the DFT code, 2 runs (65 atoms): 243 to 725 s each on 16 vCPUs (AMD EPYC, Intel Xeon).", "r²SCAN+rVV10 single point of a clean slab, with the search for lower states, in the DFT code (64 atoms): 536 s on 16 vCPUs (Intel Xeon).", "r²SCAN+rVV10 states of a free atom in the DFT code (1 atoms): 30 s on 8 vCPUs (AMD EPYC).", "r²SCAN+rVV10 points that settle a minimum, and its search for lower states, in the DFT code, 3 runs (65 atoms): 294 to 1,146 s each on 16 vCPUs (AMD EPYC, Intel Xeon).", "r²SCAN+rVV10 points that settle a saddle, and its search for lower states, in the DFT code (65 atoms): 1,325 s on 16 vCPUs (Intel Xeon)."]}